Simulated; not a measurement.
{"molecule": "Ni(CO)(PF3)", "what": "The cross section and rate for the ionisation of carbonyl(trifluorophosphine)nickel by electrons, with its polarisability, in the gas", "formula": "CF3NiOP", "ligands": {"CO": "carbonyl", "PF3": "trifluorophosphine"}, "about": "Each species is calculated as one molecule in vacuum, in its lowest form found. Molecules are chosen to fill series, and some have never been made.", "series": ["The ions of M(CO)(PF3), in the gas", "The ions of Ni(CO)L (L neutral), in the gas", "The ions of Ni(CO)ₙ(PF3), in the gas", "The ions of Ni(CO)₂₋ₙ(PF3)ₙ, in the gas"], "method": {"structure": "The lowest form found of the neutral, a singlet, from starts that the learned potential OrbMol-v2 proposed. It was relaxed in ωB97X-D3(BJ), in PySCF.", "cross_section": "The binary-encounter-Bethe (BEB) model of Kim and Rudd (Phys. Rev. A 50, 3954), a formula with no fitted constant, on the binding and kinetic energies of Hartree–Fock orbitals from PySCF 2.15.1. Those are in def2-TZVP. The level with the largest share (61%) of the orbital that ωB97X-D3(BJ)'s ion lacks is moved to ωB97M-V's vertical ionisation energy, as is any that lies above that, and the others keep Hartree–Fock's energies, which are often too deep. The rates depend strongly on those levels, so they're rougher than the peak. It's the total over all the ions that a collision gives, but leaves out excitation followed by autoionisation. Orbitals of like energies are listed together. Atoms beyond Ne have that basis uncontracted, and SBKJC core potentials, after Huo and Kim (Chem. Phys. Lett. 319, 576). Ionisation from those cores is left out.", "on_G₀W₀'s_levels": "The same sum, on ωB97X-D3(BJ)'s orbitals in that basis, with their binding energies from PySCF's G₀W₀ (density-fitted, by analytic continuation), and with no level moved. Each estimates a band of the photoelectron spectrum, without spin–orbit coupling, though beyond about 20 eV a real band often breaks up into satellites. Levels that DFT puts deeper than 40 eV only keep DFT's energies, and are marked so. A level's make-up is Löwdin's, in the free atoms' orbitals.", "dipole_and_polarisability": "ωB97M-V without its VV10 term, in PySCF, with all electrons in x2c-TZVPPall and diffuse functions. The polarisability is the electronic part alone, from the dipole in small static fields."}, "checks_against_measurements": ["On 1 measured peak cross section of a transition metal's compound, BEB on Hartree–Fock's levels is off by 0.30 Å² (2.0%), but that is too few to judge. BEB on G₀W₀'s levels is off by 9.7%.", "The rates, and the cross sections away from the peak, aren't checked.", "On 23 measured first photoelectron bands of transition metals' compounds (mostly closed shells), G₀W₀ is off by a mean of 0.25 eV (2.6%) and at most 0.7 eV, which passes the limit of 5% that was set beforehand. Their deeper levels aren't checked.", "On 16 measured polarisabilities (of hydrides, halides, three metallocenes and OsO4), ωB97M-V is off by a mean of 0.31 Å³ (3.6%), which passes the limit of 6% that was set beforehand, as do its trends. It had no case like this one, so this counts as unchecked."], "doubts": ["Some of these results are doubtful; see the notes after them."], "vertical_ionisation_energy_eV": {"ωB97M-V": 7.88, "PBE0-D3(BJ)": 7.96, "r²SCAN-D4": 8.45, "B2GP-PLYP-D3(BJ)": 9.38, "CCSD(T)": 8.4}, "Hartree–Fock_orbitals_[binding_eV,kinetic_eV,electrons]": [[9.4, 161.3, 2], [10.1, 169.4, 2], [10.8, 196.7, 2], [11.2, 217.4, 2, "moved to the ionisation energy"], [11.3, 220.5, 2], [14.4, 72.7, 2], [17.5, 54.7, 4], [17.7, 61.4, 2], [18.4, 89.7, 4], [18.6, 88.5, 2], [19.8, 81.8, 4], [21.1, 68.6, 2], [21.8, 73.6, 6], [25.2, 63.3, 2], [41.2, 77.9, 2], [44.6, 104.7, 4], [46.1, 92.8, 2], [84.0, 125.1, 6], [129.8, 66.0, 2], [309.6, 436.2, 2], [562.2, 794.4, 2], [716.8, 1013.4, 6]], "BEB_cross_section_Å²": {"8 eV": 0.00557, "10 eV": 0.132, "12 eV": 0.442, "15 eV": 0.989, "20 eV": 2.13, "30 eV": 5.21, "50 eV": 8.74, "70 eV": 10.3, "100 eV": 11.1, "200 eV": 10.4, "500 eV": 7.17, "1000 eV": 4.66}, "its_peak": {"eV": 118, "Å²": 11.2}, "BEB_rate_coefficient_for_Maxwellian_electrons_m³_per_s": {"kT = 2 eV": {"value": 2.2e-16, "with_the_methods'_highest_and_lowest_ionisation_energies": [1.6e-16, 2.2e-16]}, "kT = 3 eV": {"value": 1.5e-15, "with_the_methods'_highest_and_lowest_ionisation_energies": [1.2e-15, 1.5e-15]}, "kT = 5 eV": {"value": 9.3e-15, "with_the_methods'_highest_and_lowest_ionisation_energies": [8.4e-15, 9.3e-15]}, "kT = 10 eV": {"value": 5.4e-14, "with_the_methods'_highest_and_lowest_ionisation_energies": [5.1e-14, 5.4e-14]}}, "on_G₀W₀'s_levels": {"G₀W₀_levels_[binding_eV,kinetic_eV,electrons,make-up]": [[7.9, 188.7, 2, "79% Ni 3d"], [8.0, 220.2, 2, "96% Ni 3d"], [8.2, 178.7, 2, "74% Ni 3d"], [8.2, 199.2, 2, "87% Ni 3d"], [8.5, 196.8, 2, "88% Ni 3d"], [13.1, 73.1, 2, "34% F 2p, 20% P 3s"], [15.6, 64.3, 2, "24% C 2p, 24% O 2p"], [15.8, 93.0, 2, "100% F 2p"], [16.1, 55.7, 4, "66% O 2p, 29% C 2p"], [16.2, 89.3, 4, "97% F 2p"], [17.4, 82.0, 4, "98% F 2p"], [18.6, 63.5, 2, "71% F 2p"], [19.2, 69.5, 2, "48% O 2p, 22% C 2s"], [19.4, 76.1, 4, "83% F 2p"], [22.5, 63.1, 2, "57% F 2p, 25% P 3s"], [35.0, 79.1, 2, "58% O 2s"], [38.2, 105.4, 4, "88% F 2s"], [39.7, 90.2, 2, "75% F 2s"], [72.5, 125.0, 6, "100% Ni 3p", "DFT's"], [113.3, 65.8, 2, "98% Ni 3s", "DFT's"], [282.9, 435.4, 2, "99% C 1s", "DFT's"], [525.4, 793.7, 2, "100% O 1s", "DFT's"], [675.0, 1012.8, 6, "100% F 1s", "DFT's"]], "BEB_cross_section_Å²": {"8 eV": 0.00442, "10 eV": 0.479, "12 eV": 0.997, "15 eV": 1.75, "20 eV": 3.61, "30 eV": 7.4, "50 eV": 11.4, "70 eV": 13.0, "100 eV": 13.8, "200 eV": 12.7, "500 eV": 8.57, "1000 eV": 5.54}, "its_peak": {"eV": 110, "Å²": 13.8}, "BEB_rate_coefficient_for_Maxwellian_electrons_m³_per_s": {"kT = 2 eV": 5.1e-16, "kT = 3 eV": 3e-15, "kT = 5 eV": 1.6e-14, "kT = 10 eV": 7.8e-14}, "agreement": "Its first level, at 7.93 eV, is within 1% of ωB97M-V's vertical ionisation energy without its spin–orbit shift. Its peak is 23% above that on Hartree–Fock's levels, and its rate at kT = 3 eV is 96% above theirs."}, "in_ωB97M-V": {"dipole_moment_D": 1.58, "mean_polarisability_Å³": 10.5}, "atoms_in_ωB97X-D3(BJ)_Å": "Ni 0.000 0.000 0.000; C -1.113 1.354 0.257; O -1.877 2.149 0.532; F 1.569 -2.799 0.472; P 0.409 -1.818 0.874; F -0.753 -2.869 0.879; F 0.694 -1.791 2.414", "notes_on_the_results": {"doubts": ["ωB97M-V is 0.52 eV from CCSD(T) for the vertical ionisation energy, so the main value is unsure.", "CCSD(T) is unsure, since its triples move it by 0.92 eV for the vertical ionisation energy.", "The double hybrid lies 0.93 eV outside the other functionals' range for the vertical ionisation energy. Either side may be wrong, as where one determinant describes a species badly."]}, "run_times": ["ωB97X-D3(BJ) relaxations of a neutral species, with its vibrations, and its single points in four functionals and with spin–orbit coupling, and its ions at that structure, its Hartree–Fock orbitals and its dipole in small fields, in PySCF (7 atoms): 1,675 s on 8 vCPUs (Intel Xeon).", "ωB97X-D3(BJ) single points of a neutral and its cation, with the neutral's Hartree–Fock orbitals and G0W0 levels, in PySCF (7 atoms): 143 s on 4 vCPUs (Intel Xeon)."]}